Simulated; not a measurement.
{"formula": "MgCoP2O7", "space_group": "P-1", "property": "magnetic ground state among collinear orders", "method": {"name": "r²SCAN+U (U = 2.3 eV on Co)", "program": "dft", "known_error": "On oxides and halides with a U in our tests, it told rightly whether a magnet has a net moment or is an antiferromagnet in 158 of 184, missed measured ordered moments by 0.3 μB on average, and gave an order to 10 of 11 that really have none. Its competing phases and elements may have used any of our builds. Put on one zero, their energies agreed within 0.13 meV per atom in nine of ten, but about one magnetic run in fifty ended in another state."}, "notes": ["The moments are spins alone, and a site's is that within a sphere whose radius is about 0.4 of its atom's shortest bond.", "A label such as O6 counts that element's sites, in the structure's order.", "In our tests on oxides, the gap in r²SCAN with a U missed measured ones by 0.5 eV on average, and was about as often too wide as too narrow."], "caution": "Some of these results are doubtful; see the notes after them.", "values": {"magnetic_order": "antiferromagnetic", "kind_of_order_is_decided_in_this_method": true, "net_moment_μB_per_formula_unit": 0.0, "site_moments_μB": {"Co": [2.57, -2.57], "O6": [0.05, -0.05]}, "list_of_orders": [{"order": "the ground state's order (spins opposed in none of the Co–Co pairs at 3.20 Å, all at 5.08 Å, all at 5.55 Å and all at 5.64 Å)", "energy_meV_per_magnetic_atom": -1.5}, {"order": "spins opposed in none of the Co–Co pairs at 3.20 Å, all at 5.08 Å, none at 5.55 Å and none at 5.64 Å", "energy_meV_per_magnetic_atom": -1.5}, {"order": "spins opposed in all of the Co–Co pairs at 3.20 Å, none at 5.08 Å, all at 5.55 Å and all at 5.64 Å", "energy_meV_per_magnetic_atom": -1.0}, {"order": "spins opposed in all of the Co–Co pairs at 3.20 Å, none at 5.08 Å, none at 5.55 Å and none at 5.64 Å", "energy_meV_per_magnetic_atom": -1.0}, {"order": "parallel spins", "energy_meV_per_magnetic_atom": 0}]}, "structure": {"cell": {"a": 6.18, "b": 6.538, "c": 6.917, "alpha": 79.02, "beta": 64.9, "gamma": 80.34}, "sites": [["Mg", "2i", 0.2006, 0.1565, 0.3742], ["Co", "2i", 0.4094, 0.3156, 0.6962], ["P", "2i", 0.1409, 0.6322, 0.1973], ["P", "2i", 0.2644, 0.8269, 0.7463], ["O", "2i", 0.0961, 0.9258, 0.6392], ["O", "2i", 0.0958, 0.7606, 0.9896], ["O", "2i", 0.1144, 0.3386, 0.6258], ["O", "2i", 0.222, 0.4084, 0.1547], ["O", "2i", 0.3129, 0.7479, 0.2274], ["O", "2i", 0.4119, 0.6328, 0.6476], ["O", "2i", 0.4392, 0.976, 0.7311]], "relaxed_in": "r²SCAN+U (U = 2.3 eV on Co)", "starting_structure": "a calculated one from the Materials Project"}, "ground_state": {"method": "r²SCAN+U", "program": "dft", "energy_above_hull_meV_per_atom": 34}, "notes_on_the_results": {"notes": ["By their coarse meshes of k-points, the list's energies can be several meV off.", "Another structure of this formula, one from the Materials Project in space group P-1 too but with its atoms arranged differently, lies 34 meV per atom below the crystal.", "Spins are parallel out to 3.20 Å, and opposed in all of the Co–Co pairs at 5.08 Å and in all at 5.55 Å. The spins form (110) layers 2.0 to 2.4 Å apart, two up and two down.", "This is the lowest state found from 17 collinear starts. The list's distances and energies, per Co, are from rougher runs with fewer k-points, on the structure relaxed from parallel spins. With the full k-points, and relaxed only where that promised a gain, this state lies 1.5 meV per Co below parallel spins. Relaxing this order promised next to no gain, so its structure is the one to which the parallel start relaxed. The list leaves out further states, from −0.9 up.", "The electrons with a U may settle in several states, and this is the lowest that a search found in this cell."]}}